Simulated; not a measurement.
{"formula": "C12H12N4", "space_group": "C2/c", "property": "orbital make-up of the electronic states", "method": {"name": "r²SCAN+rVV10, with Löwdin's projections of the states", "program": "our DFT code", "known_error": "In our tests on 61 crystals, our DFT code and VASP agreed within 0.05 eV on a centre and 1 point on a share nine times in ten, but another choice of orbitals often changes a share by 10 to 60% of itself, and typically moves a centre by 0.1 eV, or by 0.3 for an early metal's d and 0.7 for a metal's p."}, "notes": ["Our DFT code projects the states on free atoms' orbitals, made orthogonal by Löwdin's method, and our own script averages over energy, so counts and shares are approximate.", "A shell's centre is the mean energy of the middle 80% of its filled states, over all its element's atoms, and its marks are the means around their 10% and 90% points. Its count includes its share of the bonds, so a formally empty shell has one too.", "Energies are from the valence-band top, and states are counted down to −12 eV. A shell may have gaps between its marks, so its centre is a mean and needn't be a level. Weight in a distant band can pull a mark far out, and the centre too.", "The shares of the highest filled and the lowest empty state are means over any states that are degenerate with them. Those within 0.3 eV can differ, since a flatter band nearby can outweigh that state.", "The rest of the states lies in shells that aren't named, such as most elements' outer s, or in no orbital, as between the atoms."], "caution": "Some of these results are doubtful; see the notes after them.", "structure": {"cell": {"a": 22.104, "b": 5.761, "c": 8.047, "beta": 105.94}, "sites": [["C", "8f", 0.0726, 0.1416, 0.0843], ["C", "8f", 0.0981, 0.356, 0.0478], ["C", "8f", 0.1087, -0.0044, 0.2135], ["C", "8f", 0.1594, 0.416, 0.1429], ["C", "8f", 0.1688, 0.0588, 0.3069], ["C", "8f", 0.1938, 0.2706, 0.2706], ["H", "8f", 0.0172, 0.4642, 0.8816], ["H", "8f", 0.0773, 0.3369, 0.4184], ["H", "8f", 0.0882, 0.1672, 0.7382], ["H", "8f", 0.1786, 0.4197, 0.6161], ["H", "8f", 0.1961, 0.0552, 0.9071], ["H", "8f", 0.2407, 0.3236, 0.3432], ["N", "8f", 0.0117, 0.0958, 0.9849], ["N", "8f", 0.0639, 0.4956, 0.9192]], "relaxed_in": "r²SCAN+rVV10", "starting_structure": "a measured one from the Crystallography Open Database"}, "values": {"filled_shells": {"C 2p": {"electrons_per_atom": 2.8, "centre_eV": -5.49, "lower_mark_eV": -9.9, "upper_mark_eV": -1.5}, "H 1s": {"electrons_per_atom": 0.6, "centre_eV": -6.89, "lower_mark_eV": -10.3, "upper_mark_eV": -4.0}, "N 2p": {"electrons_per_atom": 3.6, "centre_eV": -5.53, "lower_mark_eV": -9.7, "upper_mark_eV": -0.7}}, "shares_within_0.3_eV_of_the_valence_band_top_percent": {"C 2p": 56, "N 2p": 40, "the rest": 3}, "shares_within_0.3_eV_of_the_conduction_band_bottom_percent": {"C 2p": 49, "N 2p": 47, "the rest": 3}, "shares_of_the_highest_filled_state_percent": {"C 2p": 58, "N 2p": 39, "the rest": 2}, "shares_of_the_lowest_empty_state_percent": {"N 2p": 49, "C 2p": 48, "the rest": 3}}, "ground_state": {"method": "r²SCAN+rVV10", "program": "our DFT code", "energy_above_hull_meV_per_atom": 211, "magnetic_order": "none"}, "notes_on_the_results": {"notes": ["What a shell has below the lowest energy that is counted, as in the 2s bands of N, O and F, is left out, so its count can be short. That limit may run through a band here, so the marks and centres of H 1s may depend on it.", "The remaining notes are on the crystal's structure and ground state.", "In our tests on crystals of molecules, so narrow a gap in r²SCAN+rVV10 was typically 25 to 40% narrower than HSE06's, which may itself be too narrow."]}, "run_times": {"this_property": ["Our DFT code, r²SCAN+rVV10 single point with density of states (56 atoms, 100 k-points, 700-point k-mesh for the density of states): 2.8 min on 16 vCPUs (Intel Xeon)."]}}